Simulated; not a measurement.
{"formula": "TiTaRhIr", "space_group": "I-4m2", "property": "Mössbauer parameters", "of": {"nucleus": "193Ir"}, "method": {"name": "r²SCAN", "program": "dft", "known_error": "These runs use the DFT code's usual PAW data, as the ground state did."}, "notes": ["The hyperfine field rests on the calculated magnetic order, leaves out its orbital and dipolar parts, which can be as large, and isn't given as a value. It has hardly been tested at this nucleus, and may be several times off.", "Spin–orbit coupling is left out, which can move the gradients at and beside Ta and Ir. In our tests it moved some heavy elements' by next to nothing, and Bi's in Bi₂Se₃ by over half.", "The gradients are those of the magnetic state, whose order, uneven filling of the orbitals or slight distortion can give a site a gradient or an asymmetry that the structure's symmetry forbids."], "caution": "The crystal's structure or ground state is in some doubt; see the notes after the results.", "values": {"sites": {"Ir": {"isomer_shift_mm_per_s": 1.46, "quadrupole_splitting_mm_per_s": -0.31, "Vzz_1e21_V_per_m2": -1.98, "asymmetry": 0, "Vzz_axis": "along c", "contact_hyperfine_field_T": null}}}, "structure": {"cell": {"a": 4.1, "c": 7.295}, "sites": [["Ti", "2a", 0, 0, 0], ["Ta", "2b", 0, 0, 0.5], ["Rh", "2c", 0, 0.5, 0.25], ["Ir", "2d", 0, 0.5, 0.75]], "relaxed_in": "r²SCAN", "starting_structure": "a calculated one from the Alexandria database"}, "ground_state": {"method": "r²SCAN", "program": "dft", "energy_above_hull_meV_per_atom": 69, "magnetic_order": "antiferromagnetic", "kind_of_order_is_decided_in_this_method": false}, "notes_on_the_results": {"notes": ["The parameters are for atoms at rest. Velocities are for the γ ray of 73 keV. The splitting has the sign of eQVzz, for the ground level's tabulated quadrupole moment Q of +751 mb (Stone, IAEA, INDC(NDS)-0833, 2021).", "At Ir, a coarser mesh of k-points changes the quadrupole splitting by 0.06 mm/s.", "At Ir the calculation gives a contact hyperfine field of zero.", "By Löwdin's projections in the DFT code, Ir's d orbitals hold 7.93 electrons, and dxy + dx²−y² − (dxz + dyz)/2 − dz² is 0.00, with z along the axis of Vzz. These counts move charge from anions to cations, so they compare only between sites with like neighbours, and to about 0.03 electron. A positive imbalance makes Vzz more positive, but uneven p orbitals, which aren't counted, often outweigh it.", "The isomer shift is against Ir metal, from the density at the nucleus by a straight line that is fitted to the measured shifts of 7 sites. So few sites make the known error itself unsure, and five of them are complex ions, which we calculated in salts of our own choice.", "The remaining notes are on the crystal's structure and ground state.", "The magnetic order is undecided, since the lowest states are too close to rank with confidence. DFT often gives a metal weak moments that the real one lacks, so this one's may not be real."]}, "run_times": {"this_property": ["r²SCAN single point with electric field gradients (8 atoms, 3,136 k-points, spin-polarised): 2.2 min on 16 vCPUs (Intel Xeon).", "r²SCAN single point with electric field gradients on a coarser k-mesh as a check (8 atoms, 1,452 k-points, spin-polarised): 5.0 min on 4 vCPUs (Intel Xeon).", "r²SCAN single point (8 atoms, 1,728 k-points, spin-polarised): 48 s on 16 vCPUs (AMD EPYC).", "Together these used 69 vCPU-minutes."]}}